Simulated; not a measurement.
{"material": "amorphous Al₆₃Zr₃₇ oxide", "nominal_atomic_percent": {"Al": 23.46, "O": 62.76, "Zr": 13.78}, "how_its_cells_were_made": "The learned potential PET-MAD-S 1.6 cooled 6 melts of about 102 atoms (starting temperature 3500 to 3900 K) at 77 to 85 K/ps, with its pressure corrected to DFT's, to 45% of their starting temperature, and then to 300 K in a few ps. VASP, in r²SCAN+rVV10 without spin, then relaxed each glass's atoms and volume at 0 K. Springs kept the hot anions from pairing. So fast a quench leaves more disorder than a real glass has, and the composition may really crystallise or unmix.", "cell": "Number 6 of 6. One cell's values scatter about the glass's.", "atoms_in_the_cell": {"Al": 24, "O": 64, "Zr": 14}, "structure": {"method": "A learned potential's quench, last relaxed in r²SCAN+rVV10 by our DFT code.", "cubic_cell_side_angstrom": 10.468, "positions_angstrom": {"Al": [[10.09, 5.9, 4.71], [4.59, 1.23, 1.01], [3.12, 8.75, 6.88], [0.3, 2.15, 7.88], [2.25, 1.08, 6.13], [1.59, 9.01, 1.68], [8.39, 2.91, 4.02], [3.08, 7.57, 9.64], [6.61, 6.81, 0.18], [8.25, 8.09, 5.31], [6.6, 0.28, 4.25], [8.8, 4.89, 1.41], [0.51, 2.88, 4.68], [5.58, 7.82, 4.62], [4.36, 8.52, 2.05], [4.42, 2.21, 8.52], [2.91, 2.81, 3.3], [2.51, 0.04, 9.4], [9.94, 3.91, 9.61], [6.53, 3.99, 9.41], [3.73, 0.01, 3.9], [9.3, 0.37, 3.23], [6.95, 5.54, 4.22], [0.03, 9.7, 7.2]], "O": [[1.1, 2.46, 6.26], [8.0, 0.9, 9.81], [8.58, 9.08, 0.64], [5.82, 2.83, 0.42], [8.99, 2.96, 7.68], [8.17, 9.7, 4.16], [0.92, 3.86, 8.46], [7.49, 1.45, 3.22], [1.42, 8.24, 6.75], [6.24, 4.95, 2.7], [6.34, 10.21, 8.3], [3.86, 3.73, 9.16], [4.08, 3.89, 4.12], [9.26, 8.43, 6.8], [4.15, 6.57, 8.64], [5.01, 1.4, 4.13], [6.62, 8.19, 6.1], [1.7, 0.75, 7.98], [7.22, 7.35, 3.66], [8.44, 3.5, 2.37], [1.49, 6.34, 4.17], [3.9, 2.01, 6.82], [5.79, 5.31, 10.41], [9.34, 5.54, 8.75], [8.17, 3.79, 10.31], [1.4, 3.71, 3.37], [3.94, 1.02, 9.78], [9.76, 1.74, 4.2], [0.09, 9.04, 8.93], [6.81, 5.08, 7.85], [5.35, 9.48, 3.99], [3.73, 2.57, 1.79], [3.04, 8.11, 0.84], [3.23, 10.06, 5.74], [10.46, 4.67, 0.69], [7.12, 3.76, 4.99], [0.65, 10.36, 5.64], [5.59, 5.92, 5.29], [3.21, 9.05, 8.65], [6.78, 7.63, 9.09], [9.58, 0.62, 7.74], [1.66, 6.57, 9.2], [9.69, 4.08, 4.95], [8.25, 6.1, 5.41], [3.96, 10.35, 2.02], [1.48, 10.25, 0.37], [9.8, 7.7, 4.38], [3.15, 4.95, 6.4], [0.56, 7.5, 1.6], [2.46, 1.4, 4.24], [5.74, 8.17, 0.94], [8.11, 6.46, 1.0], [3.08, 5.32, 1.74], [6.15, 2.61, 8.24], [10.4, 2.1, 9.72], [2.51, 9.04, 3.3], [6.83, 1.2, 5.82], [4.41, 7.22, 3.34], [9.4, 0.97, 1.54], [9.58, 5.77, 2.9], [4.1, 7.58, 6.04], [0.02, 5.91, 6.5], [0.07, 9.57, 2.84], [6.21, 0.45, 1.08]], "Zr": [[5.31, 2.74, 5.48], [6.81, 9.58, 10.13], [7.58, 1.15, 7.7], [1.07, 8.73, 4.63], [8.72, 4.76, 6.92], [9.95, 0.19, 10.18], [3.5, 5.84, 4.66], [2.61, 4.91, 8.26], [10.43, 7.13, 8.13], [4.85, 4.37, 1.52], [5.8, 6.82, 7.42], [7.66, 1.99, 1.15], [1.17, 5.58, 2.07], [8.99, 7.84, 2.34]]}}, "density": {"method": "The volume that VASP's r²SCAN+rVV10 gave after the learned potential's quench.", "known_error": "It was 4% from the measured density (root mean square) in 45 oxide glasses and dense films.", "g_per_cm3": 4.27}, "thermal_conductivity": {"method": "Calculated by the harmonic theory of Allen and Feldman, in r²SCAN+rVV10 without spin, by our plane-wave PAW DFT code. That relaxed the cell's atoms again at its volume, to 0.003 eV/Å, and found its force constants by perturbation theory, at 500 eV and Γ. They were interpolated to 4×4×4 wavevectors, with the long-ranged forces of the Born charges. A mode's diffusivity sums its couplings to the others by the heat flux, and we gave that sum's delta function a Gaussian's standard deviation of 1.3 meV, which is four spacings of the lower half of the modes. The modes have Bose–Einstein statistics, and the structure is frozen at every temperature. Anharmonicity, the long free paths of sound waves, any electrons' heat and a film's interfaces are left out.", "known_error": "It usually reads low, and it failed its check on films. For about 55 bulk oxide glasses at room temperature, it gave a median 0.8 of the measured value, and 0.65 to 1.1 for eight in ten. About a quarter of those were measured as diffusivities, which we multiplied by our own heat capacities. For 19 oxide and nitride films the median was 0.8 too, but that range was 0.5 to 1.6, and it predicted the changes between one laboratory's films no better than assuming none. In–Zn and In–Ga–Zn oxides read 0.45 to 0.75, and no oxide of Hf or Zr could be checked. Other temperatures are nearly unchecked, and the cold values can be much lower still, as Si₃N₄'s was at 100 K.", "cautions": ["Some of these results are doubtful; see the notes after them."], "at_300_k_w_per_m_k": 1.21, "along_x_y_and_z_at_300_k_w_per_m_k": [1.16, 1.28, 1.19], "by_temperature_w_per_m_k": {"100 K": 0.495, "150 K": 0.754, "200 K": 0.954, "250 K": 1.1, "300 K": 1.21, "400 K": 1.34, "500 K": 1.42, "600 K": 1.47}, "notes_on_the_results": {"cautions": ["In this cell, some interpolated modes away from Γ are imaginary, and are left out.", "In this cell, halving or doubling the Gaussian changes the value at 100 K by 11%."]}}, "dielectric_response": {"method": "Perturbation theory in r²SCAN+rVV10 by our DFT code, on a shifted 2×2×2 mesh, with the ions' part from the harmonic modes at Γ. One soft mode can dominate that part in a cell.", "known_error": "These weren't themselves checked against measurements. In 356 oxide cells both constants were a median 2% above those of a method in VASP, whose static constant erred by about 25% against measured oxides. That one was 1.6 to 1.8 times too high for five of nine films with much La or Zr, and only 0.4 to 0.6 of the four highest measured constants, those of Nb₂O₅, SrTa₂O₆, LaLuO₃ and a bismuth borate.", "electronic_dielectric_constant": 3.62, "static_dielectric_constant": 16.4, "mean_born_charges_e": {"Al": 2.98, "O": -2.16, "Zr": 4.77}}, "run_times": ["r²SCAN+rVV10 relaxation, perturbation theory with a field and Allen–Feldman sums in our DFT code (102 atoms): 455 s on 16 vCPUs (AMD EPYC)."]}